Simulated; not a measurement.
{"formula": "Ca2Mg3Ir", "space_group": "P6_3/mmc", "property": "orbital make-up of the electronic states", "method": {"name": "r²SCAN, with Löwdin's projections of the states", "program": "our DFT code", "known_error": "In our tests on 61 crystals, our DFT code and VASP agreed within 0.05 eV on a centre and 1 point on a share nine times in ten, but another choice of orbitals often changes a share by 10 to 60% of itself, and typically moves a centre by 0.1 eV, or by 0.3 for an early metal's d and 0.7 for a metal's p."}, "notes": ["Our DFT code projects the states on free atoms' orbitals, made orthogonal by Löwdin's method, and our own script averages over energy, so counts and shares are approximate.", "A shell's centre is the mean energy of the middle 80% of its filled states, over all its element's atoms, and its marks are the means around their 10% and 90% points. Its count includes its share of the bonds, so a formally empty shell has one too.", "Energies are from the Fermi level, and states are counted down to −12 eV. A shell may have gaps between its marks, so its centre is a mean and needn't be a level. Weight in a distant band can pull a mark far out, and the centre too.", "Densities of states are of both spins, and are converged to about 5%, except beside narrow peaks and in dips. Those at the Fermi level are averaged over about 0.1 eV, so beside a steep edge they take in its tail.", "The empty d shell of Ca is projected on for the shares, and not for the counts.", "The d shell of Ca is wide enough to take in part of the neighbours' states, so its weight at the Fermi level can be too high.", "These states are calculated without spin–orbit coupling, which would split Ir 5d."], "caution": "Some of these results are doubtful; see the notes after them.", "structure": {"cell": {"a": 5.927, "c": 9.17}, "sites": [["Ca", "4f", "1/3", "2/3", 0.0508], ["Mg", "6h", 0.8426, 0.6852, 0.25], ["Ir", "2a", 0, 0, 0]], "relaxed_in": "r²SCAN", "starting_structure": "a calculated one from the Open Quantum Materials Database"}, "values": {"filled_shells": {"Ir 5d": {"electrons_per_atom": 8.8, "centre_eV": -1.86, "lower_mark_eV": -2.8, "upper_mark_eV": -1.0}}, "states_at_the_fermi_level_per_eV_per_atom": 0.72, "mean_states_per_eV_per_atom_in_ranges_from_the_fermi_level": {"−1.5 to 0 eV": 0.54, "−0.3 to 0 eV": 0.57, "0 to 0.3 eV": 0.56, "0 to 1.5 eV": 0.58}, "shares_at_the_fermi_level_percent": {"Ca 3d": 31, "Ir 5d": 16, "the rest": 53}, "states_at_the_fermi_level_per_eV_per_atom_of_its_element": {"Ca 3d": 0.68, "Ir 5d": 0.68}}, "ground_state": {"method": "r²SCAN", "program": "our DFT code", "energy_above_hull_meV_per_atom": 70, "magnetic_order": "none"}, "notes_on_the_results": {"notes": ["Within 1.5 eV of the Fermi level the density of states, per eV and atom and averaged over about 0.1 eV, is highest (1.01) at the lower end of that range. Within 1.5 eV of the Fermi level it is lowest (0.24) at −0.35 eV.", "The rest of the states lies in shells that aren't named, such as most elements' outer s, or in no orbital, as between the atoms. At the Fermi level it is so large that the named shells are a poor description. Most metals' empty p shells aren't projected on, so their neighbours' counts and shares take in part of that weight."]}, "run_times": {"this_property": ["Our DFT code, r²SCAN single point with density of states, 2 runs (12 atoms, 196 k-points, 1,183-point k-mesh for the density of states): 14 to 17 s each on 16 vCPUs (AMD EPYC).", "Of these, the runs added for the analysis of the shells (methods run: r²SCAN) used 3.7 vCPU-minutes.", "Of these, the runs added for the analysis of the Fermi level (methods run: r²SCAN) used 4.5 vCPU-minutes.", "A calculation may also rest on runs that weren't added for it."]}}